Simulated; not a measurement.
{"formula": "Tl6SI4", "space_group": "P4/mnc", "property": "an insulator's band gap by Slater's half-occupation idea, a semilocal stand-in for GW", "method": {"name": "the DFT-1/2 method, starting from the crystal as relaxed in r²SCAN+rVV10", "program": "VASP 6.6.1; Quantum ESPRESSO 7.5 for the free atoms' tabulated potentials", "run_in": "PBEsol-1/2", "in_general": "Ferreira, Marques and Teles's method (2008) adds to PBEsol the change in an atom's potential on losing half an electron, cut off to give the widest gap. It is self-consistent, without spin–orbit coupling. Against Tran and Blaha's measured gaps (2017), ours average 0.3 eV too wide for 32 semiconductors (at worst 1.0), and too narrow for five wide-gap oxides (0.5), seven wide-gap halides (1.0), and copper(I) oxide and halides (0.9). Quantum ESPRESSO's atomic code gives that change in the potential, and VASP the levels. Our own scripts trim the change, add it to the PAW data, choose the shells and radii, and find the band edges.", "caveats": ["Its base functional and its rule for d shells were kept here partly because the alternatives overshot measured gaps further, and this crystal may have been among those compared."]}, "values": {"band_gap_in_PBEsol-1/2_in_eV": 2.79, "excess_of_the_least_direct_gap_over_the_band_gap_in_PBEsol-1/2_in_eV": 0}, "structure": {"cell": {"a": 9.123, "c": 9.635}, "sites": [["Tl", "4e", 0, 0, 0.2999], ["Tl", "8h", 0.1086, 0.3106, 0], ["S", "2a", 0, 0, 0], ["I", "8g", 0.1623, 0.6623, 0.25]], "relaxed_in": "r²SCAN+rVV10", "starting_structure": "a measured one from the Crystallography Open Database"}, "notes_on_the_results": {"notes": ["Band gap in PBEsol-1/2, by VASP, on the structure that r²SCAN+rVV10 gave: 2.79 eV, direct, at Γ.", "In plain PBEsol, the valence top's projection on the atoms' orbitals is 40% Tl s, 33% I p and 21% S p. S 3p held at least a quarter of the top at a later stage, once another shell had been corrected. Half an electron was taken from each of Tl 6s, I 5p and S 3p.", "The radii were scanned on a coarser k-mesh, where plain PBEsol gives a gap of 1.39 eV. Each shell was scanned with the other kept shells corrected. With Tl 6s's potential cut off at 1.27, 1.48 and 1.74 Å, the gap is 2.70, 2.78 and 2.71 eV, against 2.36 without it, so 1.49 Å was taken, at the peak of a curve through those. With I 5p's potential cut off at 1.80, 2.10 and 2.46 Å, the gap is 2.68, 2.78 and 2.73 eV, against 1.90 without it, so 2.15 Å was taken, at the peak of a curve through those. With S 3p's potential cut off at 1.72, 2.02 and 2.36 Å, the gap is 2.69, 2.78 and 2.69 eV, against 2.03 without it, so 2.02 Å was taken.", "With the correction, the projection is 40% Tl s, 30% S p and 24% I p at the valence top, and 72% Tl p and 14% S s at the conduction bottom. Spin–orbit coupling, which is left out, would lower a bottom of Tl p and narrow the gap.", "Band gap in r²SCAN+rVV10 itself, by our DFT code in the ground state: 1.75 eV, direct, at Γ."]}, "run_times": {"this_calculation": ["VASP, PBEsol-1/2 ground state and band-edge search, with the coarser runs that choose the correction (22 atoms, 3×3×3 k-mesh): 29 min on 16 vCPUs (AMD EPYC)."]}}